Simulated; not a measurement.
{"material": "amorphous Al₆₇B₁₇Ge₁₆ oxide", "family": "silicate glasses and oxynitrides", "design": {"base": "Al", "second": "Ge", "second_percent": 16, "third": "B", "third_percent": 17, "fourth": null, "fourth_percent": 0, "nitrogen": 0}, "nominal_atomic_percent": {"Al": 25.97, "B": 6.59, "Ge": 6.2, "O": 61.24}, "method": "One cell of this glass, which learned potentials quenched from the melt and DFT then relaxed. One cell's values scatter about the glass's. Springs kept the hot anions from pairing. So fast a quench leaves more disorder than a real glass has, and the composition may really crystallise or unmix. VASP then calculated the cells in r²SCAN+rVV10 at one k-point, without spin. A cell counts as relaxed if no force is over 0.15 eV/Å. A learned potential proposes how the ions follow a strain or a field, and directions in which it slides are pinned. That can leave one cell's modulus a fifth too high. The moduli are Voigt's averages, an upper bound. Neighbours are counted within 1.32 times the cation's usual distance to its three nearest anions, and their means are over the cations. The mean bond length averages each kind of bond's median. The formation energy is from the elements' crystals and molecules, whose runs had their own cutoff and k-meshes, with no correction. The electrons' responses are plain r²SCAN's. The spectrum is of independent electrons on a finer mesh, with the empty bands raised by HSE06's shift. Tauc's line is fitted where α is 30,000 to 200,000 per cm, and no gap is given where it ends well below the cells' lowest transitions. The index is at 633 nm, from ε∞ in a finite field, with that spectrum's dispersion.", "check_against_measurements": {"summary": "Against measurements on dense films and bulk glasses of oxides and oxynitrides, this method's mean error, and its root-mean-square error in a change, were: density 1% low and 5% (45 cases); Young's modulus 18% low and 21% (29 cases); index 1% high and 3% (34 cases); dielectric constant κ 3% low and 37% (76 cases); Tauc gap 13% low and 23% (31 cases, and 1 with no value). Over amorphous materials of all sorts, they were 1% high and 2% for 50 bond lengths, and 1% high and 13% for 53 coordination numbers. No formation energy or thermal conductivity was compared.", "properties": {"density": {"bar": "met", "least_change_taken_as_resolved": "12%"}, "Young's modulus": {"bar": "missed, with an error in a change of 21% (23% among films), against a bar of 11% and 64% for predicting no change", "least_change_taken_as_resolved": "26%"}, "refractive index": {"bar": "missed, with an error in a change of 4.1% among films, against a bar of 3.5% and 19% for predicting no change", "least_change_taken_as_resolved": "7%"}, "dielectric constant κ": {"bar": "missed, with an error in a change of 37% (45% among films), against a bar of 15% and 90% for predicting no change", "least_change_taken_as_resolved": "45%"}, "Tauc gap": {"bar": "missed, with an error in a change of 23%, against a bar of 9% and 39% for predicting no change", "least_change_taken_as_resolved": "26%"}, "mean bond length": {"bar": "missed, with an error in a change of 2.7% among films, against a bar of 2% and 22% for predicting no change", "least_change_taken_as_resolved": "4%"}, "mean coordination number": {"bar": "missed, with an error in a change of 13% (15% among films), against a bar of 10% and 69% for predicting no change", "least_change_taken_as_resolved": "17%"}}}, "atoms_in_the_cell": {"Al": 26, "B": 6, "Ge": 7, "O": 62}, "density_g_per_cm3": 3.494, "youngs_modulus_gpa": 136.569, "mean_coordination": 4.59, "mean_bond_length_angstrom": 1.791, "formation_energy_ev_per_atom": -2.807, "static_dielectric_constant": 9.296, "refractive_index": 1.699, "tauc_gap_ev": 5.287, "bulk_modulus_gpa": 101.906, "shear_modulus_gpa": 53.487, "electronic_dielectric_constant": 2.841, "hse06_gap_between_levels_at_gamma_ev": 5.14, "failures": [], "structure_from_the_learned_potential": {"cubic_cell_side_angstrom": 10.374, "positions_angstrom": {"Al": [[4.573, 6.406, 4.868], [8.663, 0.505, 5.321], [7.217, 2.257, 10.023], [4.642, 1.37, 9.016], [6.547, 5.323, 10.294], [6.174, 4.255, 7.536], [0.517, 8.332, 0.355], [7.149, 0.382, 2.399], [5.999, 7.912, 10.061], [6.632, 7.072, 3.055], [1.538, 7.389, 8.26], [5.85, 1.97, 4.981], [2.086, 5.398, 5.813], [3.987, 5.311, 2.053], [10.081, 1.75, 3.296], [4.12, 6.3, 8.055], [1.274, 5.282, 0.488], [6.982, 0.091, 7.523], [3.868, 3.405, 6.454], [10.288, 10.349, 8.083], [9.091, 4.271, 9.166], [8.626, 6.237, 1.228], [0.237, 2.245, 10.229], [1.654, 0.3, 1.903], [9.658, 7.97, 6.343], [0.85, 2.392, 5.731]], "B": [[9.578, 5.156, 6.397], [5.634, 9.656, 3.832], [4.014, 3.841, 0.105], [3.7, 9.075, 9.602], [7.121, 6.667, 6.058], [0.211, 9.223, 3.955]], "Ge": [[1.756, 6.79, 3.341], [3.068, 2.368, 3.467], [8.399, 9.064, 10.338], [7.43, 3.36, 2.544], [2.402, 0.679, 7.749], [4.363, 8.995, 6.381], [9.651, 5.119, 3.527]], "O": [[3.414, 0.039, 9.238], [5.499, 6.472, 9.229], [4.96, 4.745, 0.68], [3.469, 3.861, 2.768], [3.808, 4.902, 5.387], [8.397, 5.754, 9.873], [5.744, 0.627, 3.537], [4.486, 2.614, 10.18], [6.384, 6.685, 4.869], [4.692, 8.933, 0.11], [2.797, 9.661, 6.664], [3.982, 2.135, 4.967], [9.286, 7.946, 1.035], [3.143, 8.029, 8.887], [8.514, 0.739, 3.421], [6.95, 0.735, 5.795], [6.406, 1.169, 8.891], [0.652, 10.356, 3.384], [0.303, 4.024, 10.018], [1.778, 9.215, 1.028], [6.788, 7.053, 1.083], [6.953, 5.657, 6.927], [7.005, 2.051, 1.442], [0.963, 0.915, 6.719], [9.649, 1.943, 5.159], [3.135, 1.039, 2.371], [2.789, 7.039, 4.713], [8.751, 0.054, 7.257], [4.577, 7.264, 6.578], [1.012, 5.353, 4.13], [0.006, 6.327, 6.435], [6.491, 3.255, 3.937], [8.92, 2.401, 9.649], [2.756, 4.335, 0.096], [6.552, 8.917, 3.113], [0.955, 6.843, 9.864], [0.5, 7.983, 3.438], [9.072, 4.778, 5.182], [6.888, 3.863, 9.166], [1.882, 3.66, 6.345], [4.448, 4.562, 7.868], [1.048, 1.105, 9.061], [5.723, 2.962, 6.479], [4.73, 9.095, 4.664], [9.411, 4.362, 7.466], [8.341, 6.333, 3.07], [9.743, 9.286, 5.056], [5.405, 9.734, 7.509], [0.427, 1.579, 1.486], [7.296, 8.653, 9.078], [1.351, 2.418, 3.99], [2.389, 6.145, 7.435], [0.435, 8.624, 7.572], [10.291, 5.572, 1.777], [7.968, 7.708, 6.289], [7.507, 10.202, 0.818], [9.209, 3.415, 2.924], [4.937, 6.381, 3.046], [3.612, 1.937, 7.653], [9.948, 9.586, 9.721], [7.453, 4.651, 1.4], [2.446, 6.274, 1.809]]}}, "structure_relaxed_by_dft": {"cubic_cell_side_angstrom": 10.252, "positions_angstrom": {"Al": [[4.602, 6.341, 4.759], [8.561, 0.465, 5.207], [6.917, 2.261, 9.753], [4.732, 1.031, 8.613], [6.542, 5.364, 10.142], [6.154, 4.328, 7.384], [0.472, 8.337, 10.003], [7.024, 0.316, 2.36], [5.872, 7.939, 10.11], [6.629, 7.003, 3.019], [1.168, 6.947, 7.946], [5.852, 1.914, 4.937], [2.294, 5.24, 5.524], [4.096, 5.076, 2.03], [10.022, 1.677, 3.298], [4.01, 6.329, 7.997], [1.454, 5.161, 0.415], [6.909, 9.864, 7.369], [3.881, 3.305, 6.419], [9.753, 0.878, 8.299], [8.97, 4.255, 9.047], [8.668, 6.268, 1.145], [0.258, 2.302, 0.055], [1.604, 0.144, 1.807], [9.334, 8.385, 6.756], [0.817, 2.437, 5.701]], "B": [[9.427, 5.335, 6.459], [5.499, 9.567, 3.828], [4.139, 3.609, 10.177], [3.463, 8.833, 9.561], [6.974, 6.854, 6.107], [0.235, 9.007, 3.999]], "Ge": [[1.661, 6.554, 3.082], [3.087, 2.162, 3.436], [8.18, 9.147, 10.191], [7.453, 3.266, 2.425], [2.213, 0.69, 7.818], [4.037, 8.937, 6.288], [9.546, 5.11, 3.554]], "O": [[3.307, 10.201, 9.131], [5.431, 6.49, 9.174], [5.003, 4.545, 0.6], [3.442, 3.659, 2.696], [4.006, 4.77, 5.281], [8.363, 5.797, 9.689], [5.644, 0.653, 3.457], [4.851, 2.445, 9.81], [6.385, 6.728, 4.855], [4.403, 8.706, 0.261], [2.461, 9.61, 6.553], [4.012, 2.024, 4.94], [9.239, 7.952, 0.724], [3.055, 7.809, 8.712], [8.447, 0.667, 3.32], [6.869, 0.575, 5.702], [6.528, 0.953, 8.666], [0.68, 10.098, 3.343], [0.194, 4.018, 10.119], [1.671, 9.063, 0.729], [6.754, 6.942, 1.09], [6.99, 5.78, 6.924], [7.16, 1.905, 1.292], [0.726, 1.157, 6.908], [9.493, 1.949, 5.1], [3.098, 0.855, 2.307], [2.834, 6.792, 4.415], [8.717, 10.169, 7.189], [4.494, 7.24, 6.462], [1.041, 5.173, 4.129], [9.965, 6.625, 6.735], [6.502, 3.158, 3.821], [8.908, 2.281, 9.264], [2.817, 3.956, 10.173], [6.477, 8.801, 3.227], [0.966, 6.564, 9.661], [0.47, 7.746, 3.553], [8.96, 5.017, 5.214], [6.981, 3.894, 8.95], [1.997, 3.598, 6.216], [4.44, 4.578, 7.791], [1.132, 1.303, 9.185], [5.762, 2.933, 6.429], [4.496, 9.069, 4.588], [9.512, 4.366, 7.398], [8.293, 6.295, 2.969], [9.666, 9.184, 5.119], [5.116, 9.778, 7.375], [0.424, 1.539, 1.588], [7.119, 8.603, 8.902], [1.389, 2.269, 4.012], [2.335, 6.039, 7.112], [0.332, 8.519, 8.138], [0.127, 5.685, 1.873], [7.569, 8.079, 6.445], [6.861, 9.655, 0.896], [9.198, 3.409, 2.934], [5.045, 6.161, 2.987], [3.537, 1.849, 7.547], [9.541, 10.09, 9.775], [7.54, 4.536, 1.257], [2.595, 6.026, 1.653]]}}, "run_times": ["melt and quench on the learned potential PET-MAD-S 1.6 (with VASP's single points, to correct its pressure), 6 runs (98 to 103 atoms): 6,114 to 6,557 s each on 4 vCPUs (AMD EPYC).", "r²SCAN+rVV10 relaxation in VASP, 6 runs (98 to 103 atoms): 324 to 2,137 s each on 16 vCPUs (AMD EPYC, Intel Xeon).", "r²SCAN response to a field in VASP, 4 runs (98 to 103 atoms): 1,024 to 1,337 s each on 16 vCPUs (AMD EPYC).", "r²SCAN+rVV10 force constants in VASP, 4 runs (98 to 103 atoms): 734 to 1,047 s each on 16 vCPUs (AMD EPYC, Intel Xeon).", "r²SCAN+rVV10 elastic constants in VASP, 6 runs (98 to 103 atoms): 1,377 to 1,856 s each on 16 vCPUs (AMD EPYC, Intel Xeon).", "HSE06 levels in VASP, 4 runs (98 to 103 atoms): 155 to 209 s each on 16 vCPUs (AMD EPYC).", "r²SCAN optical spectrum in VASP, 4 runs (98 to 103 atoms): 338 to 649 s each on 16 vCPUs (AMD EPYC, Intel Xeon)."]}